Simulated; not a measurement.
{"formula": "Mg2RhPt", "space_group": "P4/mmm", "property": "orbital make-up of the electronic states", "method": {"name": "r²SCAN, with Löwdin's projections of the states", "program": "our DFT code", "known_error": "In our tests on 61 crystals, our DFT code and VASP agreed within 0.05 eV on a centre and 1 point on a share nine times in ten, but another choice of orbitals often changes a share by 10 to 60% of itself, and typically moves a centre by 0.1 eV, or by 0.3 for an early metal's d and 0.7 for a metal's p."}, "notes": ["Our DFT code projects the states on free atoms' orbitals, made orthogonal by Löwdin's method, and our own script averages over energy, so counts and shares are approximate.", "A shell's centre is the mean energy of the middle 80% of its filled states, over all its element's atoms, and its marks are the means around their 10% and 90% points. Its count includes its share of the bonds, so a formally empty shell has one too.", "Energies are from the Fermi level, and states are counted down to −12 eV. A shell may have gaps between its marks, so its centre is a mean and needn't be a level. Weight in a distant band can pull a mark far out, and the centre too.", "Densities of states are of both spins, and are converged to about 5%, except beside narrow peaks and in dips. Those at the Fermi level are averaged over about 0.1 eV, so beside a steep edge they take in its tail.", "These states are calculated without spin–orbit coupling, which would split Pt 5d."], "caution": "Some of these results are doubtful; see the notes after them.", "values": {"filled_shells": {"Rh 4d": {"electrons_per_atom": 8.9, "centre_eV": -1.73, "lower_mark_eV": -3.6, "upper_mark_eV": -0.7}, "Pt 5d": {"electrons_per_atom": 9.4, "centre_eV": -3.09, "lower_mark_eV": -4.4, "upper_mark_eV": -1.3}}, "states_at_the_fermi_level_per_eV_per_atom": 0.3, "mean_states_per_eV_per_atom_in_ranges_from_the_fermi_level": {"−1.5 to 0 eV": 1.06, "−0.3 to 0 eV": 0.42, "0 to 0.3 eV": 0.23, "0 to 1.5 eV": 0.24}, "shares_at_the_fermi_level_percent": {"Rh 4d": 35, "Pt 5d": 20, "the rest": 45}, "states_at_the_fermi_level_per_eV_per_atom_of_its_element": {"Rh 4d": 0.42, "Pt 5d": 0.24}}, "structure": {"cell": {"a": 4.353, "c": 3.169}, "sites": [["Mg", "2e", 0, 0.5, 0.5], ["Rh", "1a", 0, 0, 0], ["Pt", "1c", 0.5, 0.5, 0]], "relaxed_in": "r²SCAN", "starting_structure": "a calculated one from the Open Quantum Materials Database"}, "ground_state": {"method": "r²SCAN", "program": "our DFT code", "energy_above_hull_meV_per_atom": 15, "magnetic_order": "none"}, "notes_on_the_results": {"notes": ["Within 1.5 eV of the Fermi level the density of states, per eV and atom and averaged over about 0.1 eV, is highest (1.80) at −1.30 eV. It stays above half of that from −2.08 to −0.68 eV, which reaches beyond those 1.5 eV. Within 1.5 eV of the Fermi level it is lowest (0.18) at +0.75 eV.", "The rest of the states lies in shells that aren't named, such as most elements' outer s, or in no orbital, as between the atoms. At the Fermi level it is so large that the named shells are a poor description. Most metals' empty p shells aren't projected on, so their neighbours' counts and shares take in part of that weight.", "The remaining notes are on the crystal's structure and ground state.", "The crystal lies 15 meV per atom above another structure of this formula, one from the Materials Project in space group Fm-3m."]}, "run_times": {"this_property": ["Our DFT code, r²SCAN single point with density of states (4 atoms, 704 k-points, 4,725-point k-mesh for the density of states): 17 s on 4 vCPUs (Intel Xeon)."]}}